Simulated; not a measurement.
{"material": "amorphous Ti₀.₆Si₀.₄O₂ on InGaAs₂", "family": "amorphous insulators on silicon, germanium and other cubic channels", "design": {"channel": "InGaAs2", "host": "Ti", "guest": "Si", "share": 0.4, "nitrogen": 0}, "what": "one periodic stack of amorphous Ti₀.₆Si₀.₄O₂ and InGaAs₂(001), with two interfaces", "formula": "Ga24In24Ti30As40O112Si20", "method": "A stack is periodic, with two abrupt interfaces on InGaAs₂(001), and has no native oxide, interlayer, hydrogen or fixed charge. Both of the channel's faces end in Ga and In. The insulator has just enough extra anions to take the electrons of the faces' cut bonds. The channel is an unstrained, ordered cell of eight atoms, and not a random alloy. The insulator was melted and quenched between the faces by the learned potential PET-MAD, with every mass set to 25 u, under restraints that keep the channel whole, its back bonds free of anions, the anions apart and the film unpolarised. Then r²SCAN relaxed it for up to about eight steps at one k-point, with the channel's inner planes held, and lined up the two sides by the potentials at their atoms. The insulator's edges are medians over 6 cells of the glass alone, which PET-MAD quenched and r²SCAN relaxed. They are from PBE0 with 1/ε∞ of exact exchange, in one snapshot of PET-MAD's zero-point and 300 K vibrations. The channel's edges are HSE06's at r²SCAN's lattice, with the valence edge raised as spin–orbit coupling raises r²SCAN's. The code is our DFT code, but for the channel's lattice and spin–orbit shift and the glass's ε∞, which are VASP's.", "check_against_measurements": {"summary": "This method failed its check, against internal photoemission from one group on 12 channels and photoemission from seven groups on silicon. Between channels, a change in the insulator's conduction edge over the channel's valence edge was 0.68 eV off (root mean square), where 0.5 was allowed and predicting no change gives 0.70. A change of insulator was 0.69 eV off for electrons, against 0.64, and 0.87 for holes, against 0.92. Without silica, both were about twice as far off as predicting no change. Against internal photoemission, the conduction edges of insulators other than silica lay 0.5 eV too low on silicon, on average, and 0.5 eV too high on germanium. Barriers for holes were 0.7 eV too high on average, and Al₂O₃'s and HfO₂'s on silicon 0.9 to 2.3 eV too high. Nine of the alloy channels weren't compared, SiGe among them. The channel's gap, which the barrier for electrons subtracts, is unchecked, as are the density, the permittivity and the bonds.", "properties": {}}, "caveats": ["The potential feels no long-range field, and it sets where the ions near the interface end up, and so the interface's dipole. Melting eight pairs again in r²SCAN moved their mean barriers by up to 0.7 eV, and the standard errors leave that out.", "A stack has a gap if r²SCAN gives it over 0.3 eV at its one k-point. The others are averaged in, and the mean is unsound if they are the majority.", "By our own rule, a cell is partly crystallised if its cations' strongest Bragg peak is over half a perfect crystal's. Glassy ones have 0.15 to 0.4 of it, and some lie between.", "The hybrid's gaps of these glasses can miss those of real films by about 2 eV either way. Silica's is 9.9 eV against a measured 8.9 (Afanas'ev and Stesmans, 2000)."], "this_stack": {"electron_barrier_ev": 2.183, "hole_barrier_ev": 3.415, "r2scan_gap_at_one_k_point_ev": 1.441}, "mean_of_all_stacks": {"electron_barrier_ev": 2.17, "hole_barrier_ev": 3.428, "percent_with_a_gap": 100.0}, "partly_crystallised": false, "strongest_bragg_peak_of_the_cations": 0.182, "mean_atom_of_the_channel_faces": {"bonds_to_insulator_anions": 2.188, "bonds_to_insulator_cations": 0.25, "bonds_along_the_face": 0.0, "share_with_under_four_bonds": 0.0}, "largest_force_left_ev_angstrom": 0.071, "quench_ps": 13.8, "structure_from_learned_potential": {"lattice_angstrom": [[11.782, 0.0, 0.0], [0.0, 11.782, 0.0], [0.0, 0.0, 33.513]], "sites_fractional": [["Ga", 0.0256, 0.0185, 0.4397], ["In", 0.2566, 0.2344, 0.4488], ["Ga", 0.029, 0.5076, 0.4341], ["In", 0.259, 0.74, 0.425], ["Ga", 0.4835, 0.9694, 0.4323], ["In", 0.7318, 0.2464, 0.4396], ["Ga", 0.4444, 0.4853, 0.4306], ["In", 0.7267, 0.7122, 0.4491], ["As", 0.1222, 0.3548, 0.3971], ["As", 0.3843, 0.1226, 0.3965], ["As", 0.1085, 0.8755, 0.3947], ["As", 0.3713, 0.6126, 0.3796], ["As", 0.604, 0.3794, 0.3967], ["As", 0.8798, 0.1236, 0.3989], ["As", 0.6212, 0.8531, 0.3974], ["As", 0.8811, 0.619, 0.3987], ["Ga", 0.9955, 0.2455, 0.3526], ["In", 0.248, 0.9997, 0.3517], ["Ga", 0.9896, 0.748, 0.3528], ["In", 0.2302, 0.4789, 0.3467], ["Ga", 0.4989, 0.2495, 0.352], ["In", 0.7482, 0.9935, 0.3536], ["Ga", 0.5016, 0.7492, 0.3493], ["In", 0.748, 0.4984, 0.3525], ["As", 0.1151, 0.125, 0.3076], ["As", 0.385, 0.375, 0.3076], ["As", 0.1151, 0.625, 0.3076], ["As", 0.385, 0.875, 0.3076], ["As", 0.6151, 0.125, 0.3076], ["As", 0.885, 0.375, 0.3076], ["As", 0.6151, 0.625, 0.3076], ["As", 0.885, 0.875, 0.3076], ["Ga", 0.0, 0.0, 0.2637], ["In", 0.25, 0.25, 0.2637], ["Ga", 0.0, 0.5, 0.2637], ["In", 0.25, 0.75, 0.2637], ["Ga", 0.5, 0.0, 0.2637], ["In", 0.75, 0.25, 0.2637], ["Ga", 0.5, 0.5, 0.2637], ["In", 0.75, 0.75, 0.2637], ["As", 0.1151, 0.375, 0.2197], ["As", 0.385, 0.125, 0.2197], ["As", 0.1151, 0.875, 0.2197], ["As", 0.385, 0.625, 0.2197], ["As", 0.6151, 0.375, 0.2197], ["As", 0.885, 0.125, 0.2197], ["As", 0.6151, 0.875, 0.2197], ["As", 0.885, 0.625, 0.2197], ["Ga", 0.0, 0.25, 0.1758], ["In", 0.25, 0.0, 0.1758], ["Ga", 0.0, 0.75, 0.1758], ["In", 0.25, 0.5, 0.1758], ["Ga", 0.5, 0.25, 0.1758], ["In", 0.75, 0.0, 0.1758], ["Ga", 0.5, 0.75, 0.1758], ["In", 0.75, 0.5, 0.1758], ["As", 0.1151, 0.125, 0.1318], ["As", 0.385, 0.375, 0.1318], ["As", 0.1151, 0.625, 0.1318], ["As", 0.385, 0.875, 0.1318], ["As", 0.6151, 0.125, 0.1318], ["As", 0.885, 0.375, 0.1318], ["As", 0.6151, 0.625, 0.1318], ["As", 0.885, 0.875, 0.1318], ["Ga", 0.0018, 0.9999, 0.0881], ["In", 0.2601, 0.2426, 0.0882], ["Ga", 0.9968, 0.5029, 0.092], ["In", 0.2543, 0.7509, 0.0856], ["Ga", 0.4984, 0.0003, 0.0879], ["In", 0.7538, 0.2512, 0.0855], ["Ga", 0.4966, 0.5042, 0.0854], ["In", 0.7544, 0.7438, 0.0886], ["As", 0.1235, 0.3831, 0.0524], ["As", 0.3849, 0.1196, 0.0396], ["As", 0.1175, 0.8834, 0.0431], ["As", 0.3871, 0.6295, 0.0378], ["As", 0.6215, 0.3847, 0.0406], ["As", 0.895, 0.1314, 0.0398], ["As", 0.6214, 0.8799, 0.0481], ["As", 0.8677, 0.5941, 0.0487], ["Ga", 0.0238, 0.2705, 0.0043], ["In", 0.2122, 0.0426, 0.9947], ["Ga", 0.9924, 0.7304, 0.0181], ["In", 0.2265, 0.5088, 0.9998], ["Ga", 0.5002, 0.2589, 0.0013], ["In", 0.7813, 0.9722, 0.004], ["Ga", 0.5206, 0.7628, 0.9987], ["In", 0.6802, 0.5137, 0.979], ["O", 0.2142, 0.3614, 0.5336], ["O", 0.6748, 0.8683, 0.7379], ["O", 0.3393, 0.3469, 0.6721], ["O", 0.3067, 0.7694, 0.911], ["O", 0.8289, 0.746, 0.7007], ["O", 0.3706, 0.8677, 0.4457], ["O", 0.0193, 0.5641, 0.9055], ["Ti", 0.283, 0.971, 0.7252], ["O", 0.4279, 0.952, 0.7429], ["O", 0.8503, 0.189, 0.8364], ["O", 0.6622, 0.488, 0.5715], ["Si", 0.6106, 0.2355, 0.7357], ["O", 0.0241, 0.7382, 0.4978], ["O", 0.0287, 0.0143, 0.8229], ["O", 0.9875, 0.2638, 0.5263], ["O", 0.1276, 0.1901, 0.9737], ["O", 0.0321, 0.1343, 0.7555], ["O", 0.4558, 0.6113, 0.4616], ["Si", 0.9412, 0.6669, 0.7022], ["O", 0.2051, 0.2861, 0.6141], ["O", 0.8602, 0.8242, 0.8292], ["Ti", 0.6937, 0.0815, 0.6664], ["O", 0.9883, 0.9661, 0.493], ["O", 0.8296, 0.5883, 0.9562], ["O", 0.1562, 0.9547, 0.758], ["O", 0.4985, 0.9332, 0.8184], ["O", 0.2659, 0.8702, 0.6858], ["Si", 0.3652, 0.4086, 0.9383], ["O", 0.6955, 0.5531, 0.8567], ["O", 0.6567, 0.2388, 0.7813], ["Ti", 0.78, 0.7681, 0.9498], ["O", 0.9495, 0.6024, 0.7449], ["O", 0.7781, 0.2106, 0.6461], ["O", 0.665, 0.3319, 0.7067], ["O", 0.2914, 0.4893, 0.6073], ["O", 0.4631, 0.7486, 0.522], ["O", 0.6496, 0.6373, 0.4972], ["O", 0.0741, 0.6165, 0.9856], ["O", 0.3723, 0.1195, 0.5999], ["Ti", 0.5181, 0.4742, 0.5868], ["Si", 0.2551, 0.2181, 0.8435], ["Ti", 0.5037, 0.2009, 0.599], ["Ti", 0.9934, 0.9758, 0.6135], ["O", 0.9385, 0.5669, 0.6684], ["O", 0.9499, 0.3115, 0.6771], ["O", 0.8516, 0.9863, 0.8821], ["O", 0.7155, 0.9034, 0.9531], ["Ti", 0.529, 0.8638, 0.7705], ["O", 0.5776, 0.2123, 0.9549], ["Si", 0.7223, 0.438, 0.8807], ["Ti", 0.7858, 0.8928, 0.7868], ["Ti", 0.4581, 0.032, 0.8554], ["O", 0.0101, 0.1604, 0.9036], ["O", 0.5982, 0.1595, 0.4654], ["Si", 0.913, 0.7386, 0.5845], ["Si", 0.7969, 0.5047, 0.5808], ["O", 0.1645, 0.5189, 0.7844], ["O", 0.6341, 0.6845, 0.9708], ["O", 0.1136, 0.1248, 0.4691], ["O", 0.9632, 0.5211, 0.8295], ["O", 0.3992, 0.5026, 0.7766], ["O", 0.2863, 0.5744, 0.8539], ["O", 0.9464, 0.0772, 0.6522], ["O", 0.0639, 0.4559, 0.5926], ["O", 0.227, 0.4089, 0.9431], ["O", 0.1449, 0.6014, 0.4554], ["O", 0.8742, 0.8095, 0.9932], ["Ti", 0.9478, 0.0901, 0.8611], ["O", 0.8351, 0.835, 0.4678], ["O", 0.2396, 0.7704, 0.4891], ["O", 0.5028, 0.5732, 0.7015], ["O", 0.4408, 0.3342, 0.5684], ["O", 0.6876, 0.5265, 0.6639], ["Ti", 0.3715, 0.8579, 0.5036], ["Si", 0.5806, 0.6122, 0.6646], ["O", 0.1399, 0.4497, 0.6639], ["Ti", 0.9731, 0.532, 0.9548], ["O", 0.3051, 0.9417, 0.5439], ["O", 0.2287, 0.2138, 0.8911], ["O", 0.1384, 0.2147, 0.8173], ["O", 0.3748, 0.2128, 0.5026], ["O", 0.5751, 0.3467, 0.625], ["O", 0.2913, 0.1097, 0.701], ["O", 0.2436, 0.9635, 0.9434], ["O", 0.0691, 0.3676, 0.878], ["O", 0.2135, 0.2821, 0.7481], ["O", 0.4824, 0.9812, 0.4907], ["O", 0.1932, 0.6037, 0.5351], ["Ti", 0.2892, 0.4767, 0.8123], ["O", 0.3151, 0.3362, 0.8311], ["Ti", 0.0153, 0.5024, 0.7795], ["Si", 0.1443, 0.6732, 0.4976], ["Si", 0.0346, 0.0051, 0.7741], ["O", 0.9251, 0.8373, 0.6186], ["O", 0.7235, 0.0193, 0.8061], ["Si", 0.8357, 0.8503, 0.8759], ["O", 0.4955, 0.6882, 0.8637], ["O", 0.0525, 0.7425, 0.6933], ["O", 0.6558, 0.1155, 0.7167], ["O", 0.4263, 0.9563, 0.8997], ["O", 0.9826, 0.2531, 0.6054], ["O", 0.6734, 0.3201, 0.861], ["Si", 0.0973, 0.2458, 0.7718], ["Ti", 0.7004, 0.3758, 0.656], ["O", 0.4023, 0.5399, 0.9297], ["O", 0.8975, 0.7842, 0.9119], ["O", 0.8783, 0.8152, 0.5456], ["O", 0.4734, 0.2443, 0.7359], ["Ti", 0.991, 0.4383, 0.6472], ["O", 0.5735, 0.148, 0.555], ["Ti", 0.2541, 0.0409, 0.5806], ["O", 0.3536, 0.396, 0.4637], ["O", 0.7065, 0.7959, 0.8849], ["Si", 0.9002, 0.3673, 0.5085], ["O", 0.4496, 0.737, 0.764], ["O", 0.8184, 0.6387, 0.5896], ["Ti", 0.1645, 0.5921, 0.5887], ["O", 0.9182, 0.9381, 0.7609], ["O", 0.033, 0.6756, 0.5815], ["Ti", 0.1036, 0.31, 0.5751], ["O", 0.5721, 0.1121, 0.6378], ["O", 0.1482, 0.9738, 0.6125], ["Ti", 0.3316, 0.2504, 0.715], ["Ti", 0.5102, 0.1292, 0.5056], ["Si", 0.5144, 0.628, 0.5046], ["O", 0.3402, 0.113, 0.8347], ["O", 0.8299, 0.424, 0.6192], ["Ti", 0.3565, 0.3703, 0.5213], ["Si", 0.3506, 0.8862, 0.9326], ["Ti", 0.3708, 0.6447, 0.8906], ["O", 0.6509, 0.4211, 0.9232], ["O", 0.7919, 0.3034, 0.4917], ["O", 0.4301, 0.3284, 0.9054], ["O", 0.8677, 0.4561, 0.5435], ["O", 0.4075, 0.374, 0.9827], ["O", 0.8557, 0.4243, 0.8889], ["Ti", 0.702, 0.1718, 0.8266], ["O", 0.9728, 0.4372, 0.4769], ["O", 0.2139, 0.6949, 0.6258], ["Ti", 0.034, 0.112, 0.5226], ["O", 0.9637, 0.0377, 0.5652], ["O", 0.9921, 0.376, 0.9629], ["O", 0.4272, 0.8532, 0.9707], ["Si", 0.2495, 0.3973, 0.64], ["O", 0.2725, 0.6379, 0.711], ["Si", 0.9187, 0.2109, 0.6456], ["Ti", 0.571, 0.2701, 0.9062], ["Si", 0.9791, 0.4687, 0.8733], ["O", 0.5766, 0.138, 0.8671], ["Ti", 0.111, 0.2691, 0.9192], ["Ti", 0.4013, 0.6115, 0.7383], ["Ti", 0.6402, 0.6996, 0.849], ["Si", 0.7158, 0.8207, 0.6937], ["O", 0.1594, 0.1409, 0.5519], ["O", 0.0095, 0.3515, 0.7694], ["O", 0.6568, 0.775, 0.8024], ["O", 0.5122, 0.5903, 0.6228], ["O", 0.6203, 0.7421, 0.6721], ["O", 0.464, 0.522, 0.5332], ["Si", 0.9287, 0.838, 0.5017], ["O", 0.7324, 0.9324, 0.6659], ["Ti", 0.1994, 0.7337, 0.6774]]}, "structure_after_r2scan": {"lattice_angstrom": [[11.782, 0.0, 0.0], [0.0, 11.782, 0.0], [0.0, 0.0, 33.513]], "sites_fractional": [["Ga", 0.0282, 0.0257, 0.4411], ["In", 0.2582, 0.2415, 0.4496], ["Ga", 0.0354, 0.5109, 0.4341], ["In", 0.2591, 0.7467, 0.4253], ["Ga", 0.4868, 0.9728, 0.432], ["In", 0.7378, 0.256, 0.4411], ["Ga", 0.4488, 0.491, 0.4309], ["In", 0.7324, 0.7182, 0.4499], ["As", 0.1257, 0.3578, 0.3968], ["As", 0.3866, 0.1273, 0.3976], ["As", 0.1074, 0.8806, 0.3956], ["As", 0.3727, 0.6171, 0.3806], ["As", 0.6061, 0.3818, 0.3971], ["As", 0.8825, 0.129, 0.4001], ["As", 0.6238, 0.8551, 0.3975], ["As", 0.8845, 0.6217, 0.3998], ["Ga", 0.9978, 0.2479, 0.3526], ["In", 0.2502, 0.0024, 0.3524], ["Ga", 0.9914, 0.7494, 0.3529], ["In", 0.2338, 0.4822, 0.3469], ["Ga", 0.501, 0.2515, 0.352], ["In", 0.7511, 0.9967, 0.3543], ["Ga", 0.5035, 0.7508, 0.3495], ["In", 0.7507, 0.5009, 0.3529], ["As", 0.1151, 0.125, 0.3076], ["As", 0.385, 0.375, 0.3076], ["As", 0.1151, 0.625, 0.3076], ["As", 0.385, 0.875, 0.3076], ["As", 0.6151, 0.125, 0.3076], ["As", 0.885, 0.375, 0.3076], ["As", 0.6151, 0.625, 0.3076], ["As", 0.885, 0.875, 0.3076], ["Ga", 0.0, 0.0, 0.2637], ["In", 0.25, 0.25, 0.2637], ["Ga", 0.0, 0.5, 0.2637], ["In", 0.25, 0.75, 0.2637], ["Ga", 0.5, 0.0, 0.2637], ["In", 0.75, 0.25, 0.2637], ["Ga", 0.5, 0.5, 0.2637], ["In", 0.75, 0.75, 0.2637], ["As", 0.1151, 0.375, 0.2197], ["As", 0.385, 0.125, 0.2197], ["As", 0.1151, 0.875, 0.2197], ["As", 0.385, 0.625, 0.2197], ["As", 0.6151, 0.375, 0.2197], ["As", 0.885, 0.125, 0.2197], ["As", 0.6151, 0.875, 0.2197], ["As", 0.885, 0.625, 0.2197], ["Ga", 0.0, 0.25, 0.1758], ["In", 0.25, 0.0, 0.1758], ["Ga", 0.0, 0.75, 0.1758], ["In", 0.25, 0.5, 0.1758], ["Ga", 0.5, 0.25, 0.1758], ["In", 0.75, 0.0, 0.1758], ["Ga", 0.5, 0.75, 0.1758], ["In", 0.75, 0.5, 0.1758], ["As", 0.1151, 0.125, 0.1318], ["As", 0.385, 0.375, 0.1318], ["As", 0.1151, 0.625, 0.1318], ["As", 0.385, 0.875, 0.1318], ["As", 0.6151, 0.125, 0.1318], ["As", 0.885, 0.375, 0.1318], ["As", 0.6151, 0.625, 0.1318], ["As", 0.885, 0.875, 0.1318], ["Ga", 0.0019, 0.9994, 0.0878], ["In", 0.2601, 0.2426, 0.0879], ["Ga", 0.9963, 0.5025, 0.0916], ["In", 0.2544, 0.7509, 0.0853], ["Ga", 0.4977, 0.0009, 0.0877], ["In", 0.7545, 0.2497, 0.0856], ["Ga", 0.4966, 0.5034, 0.0854], ["In", 0.7542, 0.7435, 0.0889], ["As", 0.1236, 0.3837, 0.0519], ["As", 0.3843, 0.1193, 0.0388], ["As", 0.1163, 0.8814, 0.0426], ["As", 0.3869, 0.6279, 0.0374], ["As", 0.623, 0.3841, 0.041], ["As", 0.8951, 0.1303, 0.0393], ["As", 0.619, 0.8777, 0.0482], ["As", 0.8649, 0.5928, 0.0484], ["Ga", 0.0243, 0.2707, 0.0039], ["In", 0.2113, 0.0406, 0.9946], ["Ga", 0.9912, 0.7277, 0.0176], ["In", 0.2271, 0.5071, 0.999], ["Ga", 0.5002, 0.2603, 0.0015], ["In", 0.7788, 0.9696, 0.0049], ["Ga", 0.5202, 0.7607, 0.9983], ["In", 0.6839, 0.5123, 0.9795], ["O", 0.2198, 0.3692, 0.535], ["O", 0.6765, 0.8633, 0.7376], ["O", 0.3392, 0.346, 0.6747], ["O", 0.3067, 0.7671, 0.9097], ["O", 0.832, 0.7448, 0.699], ["O", 0.3739, 0.8721, 0.4461], ["O", 0.02, 0.5625, 0.9032], ["Ti", 0.285, 0.9704, 0.7269], ["O", 0.4296, 0.9488, 0.7442], ["O", 0.8515, 0.1876, 0.8373], ["O", 0.6743, 0.4918, 0.5652], ["Si", 0.6148, 0.2278, 0.7353], ["O", 0.0307, 0.7442, 0.4993], ["O", 0.0296, 0.01, 0.8239], ["O", 0.9893, 0.271, 0.5306], ["O", 0.128, 0.1897, 0.9735], ["O", 0.0391, 0.1278, 0.7558], ["O", 0.4694, 0.616, 0.4617], ["Si", 0.9431, 0.6637, 0.7007], ["O", 0.2162, 0.2875, 0.6128], ["O", 0.8616, 0.823, 0.8301], ["Ti", 0.685, 0.0758, 0.6652], ["O", 0.9945, 0.9719, 0.4948], ["O", 0.8314, 0.5868, 0.9554], ["O", 0.1609, 0.9477, 0.7605], ["O", 0.4991, 0.9264, 0.8189], ["O", 0.2687, 0.8727, 0.6869], ["Si", 0.3672, 0.4073, 0.9374], ["O", 0.6956, 0.5497, 0.8574], ["O", 0.6632, 0.2355, 0.7807], ["Ti", 0.7792, 0.7677, 0.9503], ["O", 0.9438, 0.5923, 0.7422], ["O", 0.7754, 0.1889, 0.6395], ["O", 0.6668, 0.3202, 0.7045], ["O", 0.2766, 0.4999, 0.6162], ["O", 0.4684, 0.7514, 0.523], ["O", 0.6588, 0.646, 0.4995], ["O", 0.0733, 0.6145, 0.9849], ["O", 0.376, 0.126, 0.5973], ["Ti", 0.5371, 0.4711, 0.5851], ["Si", 0.2565, 0.2169, 0.8443], ["Ti", 0.51, 0.206, 0.599], ["Ti", 0.0021, 0.9819, 0.6153], ["O", 0.9477, 0.5705, 0.6646], ["O", 0.9001, 0.3206, 0.6756], ["O", 0.8492, 0.986, 0.8827], ["O", 0.7145, 0.9025, 0.9531], ["Ti", 0.5313, 0.858, 0.7705], ["O", 0.5787, 0.21, 0.9555], ["Si", 0.7226, 0.4338, 0.8811], ["Ti", 0.7891, 0.8902, 0.787], ["Ti", 0.4597, 0.0292, 0.855], ["O", 0.0099, 0.1576, 0.9042], ["O", 0.6047, 0.1706, 0.4682], ["Si", 0.9159, 0.7465, 0.5848], ["Si", 0.8053, 0.5152, 0.5773], ["O", 0.1588, 0.5168, 0.7829], ["O", 0.6355, 0.6826, 0.9711], ["O", 0.1136, 0.1343, 0.4708], ["O", 0.9586, 0.5137, 0.828], ["O", 0.3943, 0.496, 0.7742], ["O", 0.287, 0.5782, 0.8503], ["O", 0.961, 0.0827, 0.6555], ["O", 0.0679, 0.4594, 0.5939], ["O", 0.2291, 0.4061, 0.9426], ["O", 0.1486, 0.6053, 0.4565], ["O", 0.8726, 0.8092, 0.9936], ["Ti", 0.9481, 0.0876, 0.8616], ["O", 0.8429, 0.8406, 0.4679], ["O", 0.2461, 0.773, 0.49], ["O", 0.5064, 0.5606, 0.7008], ["O", 0.444, 0.3415, 0.5701], ["O", 0.6992, 0.5205, 0.667], ["Ti", 0.3784, 0.8609, 0.5034], ["Si", 0.5888, 0.602, 0.6654], ["O", 0.1256, 0.4158, 0.6684], ["Ti", 0.9751, 0.5308, 0.953], ["O", 0.3105, 0.9486, 0.5423], ["O", 0.2302, 0.21, 0.8918], ["O", 0.1389, 0.2095, 0.8186], ["O", 0.3803, 0.2188, 0.5041], ["O", 0.5972, 0.3465, 0.622], ["O", 0.2909, 0.1089, 0.7027], ["O", 0.2403, 0.9577, 0.9439], ["O", 0.0693, 0.3642, 0.8776], ["O", 0.2179, 0.2805, 0.751], ["O", 0.4905, 0.9849, 0.4902], ["O", 0.1977, 0.6076, 0.5366], ["Ti", 0.2848, 0.4752, 0.8106], ["O", 0.3115, 0.338, 0.8324], ["Ti", 0.0107, 0.4948, 0.7778], ["Si", 0.1499, 0.677, 0.4987], ["Si", 0.0386, 0.9994, 0.7752], ["O", 0.9319, 0.8432, 0.6194], ["O", 0.7255, 0.0158, 0.8062], ["Si", 0.8361, 0.8496, 0.8766], ["O", 0.4979, 0.6896, 0.8629], ["O", 0.0553, 0.7417, 0.6962], ["O", 0.6575, 0.1062, 0.7169], ["O", 0.4229, 0.9576, 0.8996], ["O", 0.9922, 0.2653, 0.6119], ["O", 0.6737, 0.3169, 0.8609], ["Si", 0.1003, 0.2405, 0.7729], ["Ti", 0.7206, 0.3715, 0.6566], ["O", 0.4025, 0.5382, 0.9269], ["O", 0.8985, 0.7841, 0.9126], ["O", 0.8832, 0.8242, 0.5461], ["O", 0.4775, 0.2372, 0.7372], ["Ti", 0.9854, 0.4327, 0.6452], ["O", 0.5804, 0.1515, 0.5561], ["Ti", 0.2594, 0.0454, 0.5795], ["O", 0.3579, 0.4026, 0.4648], ["O", 0.7072, 0.7938, 0.8851], ["Si", 0.9093, 0.3745, 0.5088], ["O", 0.4547, 0.7297, 0.7628], ["O", 0.8187, 0.6484, 0.5895], ["Ti", 0.1653, 0.5991, 0.5902], ["O", 0.9226, 0.9329, 0.7614], ["O", 0.0328, 0.6784, 0.5814], ["Ti", 0.1129, 0.3164, 0.575], ["O", 0.5591, 0.1137, 0.6405], ["O", 0.1562, 0.9777, 0.6125], ["Ti", 0.3347, 0.2479, 0.7171], ["Ti", 0.5151, 0.1326, 0.5065], ["Si", 0.5233, 0.6324, 0.5053], ["O", 0.3442, 0.1144, 0.8342], ["O", 0.8326, 0.43, 0.6144], ["Ti", 0.3634, 0.3753, 0.5214], ["Si", 0.3487, 0.8835, 0.9322], ["Ti", 0.3709, 0.644, 0.8883], ["O", 0.653, 0.417, 0.9238], ["O", 0.7968, 0.3138, 0.4937], ["O", 0.4323, 0.3242, 0.9054], ["O", 0.884, 0.4757, 0.5405], ["O", 0.411, 0.3772, 0.9821], ["O", 0.8565, 0.4206, 0.8892], ["Ti", 0.7039, 0.1691, 0.8268], ["O", 0.9888, 0.4273, 0.4755], ["O", 0.2101, 0.7086, 0.6262], ["Ti", 0.036, 0.1182, 0.5241], ["O", 0.9678, 0.0474, 0.5681], ["O", 0.9937, 0.3752, 0.962], ["O", 0.4273, 0.8504, 0.9697], ["Si", 0.2439, 0.3929, 0.6438], ["O", 0.2758, 0.6343, 0.709], ["Si", 0.9127, 0.2083, 0.6458], ["Ti", 0.5726, 0.2649, 0.9065], ["Si", 0.9786, 0.4644, 0.8722], ["O", 0.5795, 0.1329, 0.8666], ["Ti", 0.1114, 0.2667, 0.9192], ["Ti", 0.4036, 0.6053, 0.7364], ["Ti", 0.6432, 0.6969, 0.849], ["Si", 0.7164, 0.8164, 0.6932], ["O", 0.1634, 0.1476, 0.552], ["O", 0.009, 0.3428, 0.7695], ["O", 0.6603, 0.7728, 0.8026], ["O", 0.5263, 0.5819, 0.6226], ["O", 0.6212, 0.7337, 0.6736], ["O", 0.4727, 0.5241, 0.533], ["Si", 0.9351, 0.8435, 0.5022], ["O", 0.7268, 0.9269, 0.6644], ["Ti", 0.2007, 0.7375, 0.6783]]}, "definitions": "The barrier for holes is the channel's valence edge less the insulator's, and that for electrons is the insulator's conduction edge less the channel's. By our own rule, the glass's valence edge passes over one filled level for every 20 anions, which in oxides usually puts it 0.2 to 0.7 eV under the highest, and with nitrogen can put it further. Its conduction edge passes over up to as many empty levels that are spread over fewer than ten atoms.", "run_times": ["r²SCAN and HSE06 on the channel's crystal in our DFT code (8 atoms): 279 s on 16 vCPUs (AMD EPYC).", "melt, quench and vibrations of the glass with PET-MAD, 6 runs (105 atoms): 3,016 to 3,149 s each on 4 vCPUs (AMD EPYC).", "r²SCAN relaxation of the glass in our DFT code, 6 runs (105 atoms): 225 to 812 s each on 16 vCPUs (AMD EPYC, Intel Xeon).", "levels of the glass in our DFT code, once with HSE06 and twice with dielectric-dependent PBE0, 6 runs (105 atoms): 251 to 456 s each on 16 vCPUs (AMD EPYC, Intel Xeon).", "melt and quench of the insulator on the channel with PET-MAD, 10 runs (250 atoms): 1,207 to 1,949 s each on 16 vCPUs (AMD EPYC).", "r²SCAN relaxation of the stack in our DFT code, 10 runs (250 atoms): 204 to 811 s each on 16 vCPUs (AMD EPYC, Intel Xeon)."]}